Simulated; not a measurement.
{"step": "Al(N(CH3)2)3Br* → Al(N(CH3)2)2Br* + N(CH3)2*", "face": "γ-TiAl(110)", "about": "Part of a network of reactions for the thermal atomic layer deposition of TiAl on itself. The slab was cut from the crystal at rev-vdW-DF2's lattice (a = 2.808, c = 4.064 Å), and is 8.4 Å thick, with its lowest 57% of atoms held and Al outermost. Its indices are those of the usual four-atom cell, whose a is √2 times that one. In rev-vdW-DF2 it had the lowest surface energy, by only 1 to 3%, of 8 endings of 5 low-index faces that aren't polar, each in its smallest cell, at chemical potentials midway between those of the film's equilibria with its two neighbouring solids. In rev-vdW-DF2's tests of this slab with Cl, CO and an adatom, a finer k-mesh than the energies' moved an energy of adsorption by up to 0.02 eV (1.3%), a wider cell (where the site was the same) by 0.02 eV (1.4%), and more held layers by 0.09 eV (6.0%), where the percentages are of those energies' mean size. The film is taken to be this form of the crystal, though it may grow in another, or be amorphous. The clean slab has no moment in rev-vdW-DF2, but r²SCAN+rVV10 has a magnetic state that is 5 meV an atom lower, which isn't used.", "method": "Plane-wave PAW DFT in our DFT code. rev-vdW-DF2 made the structures and vibrations, from starts that learned potentials proposed, and r²SCAN+rVV10, optB88-vdW and RPBE are single points on those structures. optB88-vdW is close kin to rev-vdW-DF2, so their agreement shows little, and RPBE has no dispersion, so it binds large fragments too weakly. A star marks what is adsorbed. Each fragment is alone in its cell on a clean face, where a film that grows is crowded and rough. Energies are electronic, with no zero-point energy unless they say so. The slab is Al64Ti48, with its lowest 64 atoms held, in a cell of 1.83 nm² by 27.5 Å, with a dipole correction. Its k-mesh is 2×2 shifted for structures and 2×2 shifted for energies, which are extrapolated from a Gaussian smearing of 0.2 eV. Each energy had a search for lower electronic states. rev-vdW-DF2's also tested for a magnet, and the other methods have spin only where it found one. Wavenumbers are with the slab held still, so by the reduced mass the stretch of a bond to one of its atoms is too low, by up to about half where that atom is much the lighter. Reactants and products are each at their lowest found, and apart, from runs that aren't among those timed here. Atoms count as bonded within 1.22 times the sum of their covalent radii plus 0.1 Å, and hollows of different stacking aren't told apart.", "search": "The learned potential PET-MAD began 18 scans and 40 guesses with the bonds half made, and refined the lowest, which it also tried at 24 other places. Another learned potential climbed from 32 copies of the lowest tops. DFT tried 2 of the lowest paths, and a lower one may exist. Moves between sites and conformers are taken to be faster than the step. One calculator jumped between all these structures, which is the likely cause of any warning on its trajectory's energy.", "known_errors": ["Against 15 barriers of small molecules on Ru, Rh, Ir and NiAl, derived from measurements (three are those of functionals that match molecular beams, one of them RPBE), the mean absolute error was 0.41 eV (46% of the mean size) in rev-vdW-DF2, 0.50 (55%) in r²SCAN+rVV10, 0.35 (39%) in optB88-vdW and 0.16 (18%) in RPBE. On average rev-vdW-DF2 put the 7 from the gas 0.56 eV (77%) too low, the 5 splittings on the surface 0.29 eV (31%) too low and the 3 recombinations 0.28 eV (22%) too high. In rev-vdW-DF2, 29 differences between them of over 0.2 eV (0.87 on average) were 58% off, and 86% had the right sign. So rev-vdW-DF2 missed our pass mark (0.2 eV and 25%, with differences under 50% off and 85% right in sign). RPBE met it. Trends between faces are barely tested. No measured case had a halogen, a precursor or a large ligand, or was on Mo or a silicide.", "In all 26 whole reactions that were checked against tabulated enthalpies (of metal halides, carbonyls and RuO₄), all four methods put the way from the gaseous precursor to the film too far uphill, by a mean 1.6 to 1.9 eV a molecule (47% to 57% of the mean size). Their spread doesn't show this error, and how it's shared among the steps is unknown.", "A random 162 steps were searched again on PET-MAD alone, about three times as hard and from another seed. In rev-vdW-DF2 its top was over 0.1 eV lower (about 14% of a typical barrier) in 24, and that much higher in 11. Only 10 of the lower ones were converged saddles that lead to the products, and those were at most 0.5 eV lower.", "As a test of the program alone, VASP made r²SCAN+rVV10 single points on the same structures for 1099 steps of smaller fragments without spin. Its barriers differed from our DFT code's by a mean 0.004 eV (0.6% of their mean size), and by at most 0.03."], "outcome": "The top is a saddle that was converged on DFT's forces, with a negative curvature along its mode. DFT relaxations from its two sides gave the structures before and after it. Those could stop at 0.05 eV/Å, so either may be a shelf and no true minimum.", "top_above_the_reactants_eV": {"rev-vdW-DF2": 0.58, "r²SCAN+rVV10": 0.62, "optB88-vdW": 0.63, "RPBE": 0.57, "range": "0.06 eV, 10% of their mean size (0.05 eV without RPBE)"}, "reaction_energy_eV": {"rev-vdW-DF2": -0.6, "r²SCAN+rVV10": -0.6, "optB88-vdW": -0.5, "RPBE": -0.7, "range": "0.20 eV, 33% of their mean size (0.10 eV without RPBE)", "signs": "agree"}, "rates": {"about": "By transition-state theory, at kT/h over the highest in free energy of the top and the two sides, with no tunnelling, diffusion or count of equivalent paths. Where two fragments meet, a constant is per site, and is to be multiplied by both coverages. The adsorbate's atoms vibrate harmonically on a rigid slab, with imaginary modes and those under 50 cm⁻¹ raised to that, which understates the entropy of what is loosely bound.", "°C": [200, 300, 400], "forward": {"rev-vdW-DF2_zero_point_change_to_the_top_eV": -0.07, "rev-vdW-DF2_prefactor_over_the_top_at_300_°C_per_s": "9.0e+12", "log10_rate_constant_per_s": {"rev-vdW-DF2": [7.5, 8.5, 9.2], "r²SCAN+rVV10": [7.0, 8.0, 8.8], "optB88-vdW": [6.9, 8.0, 8.8], "RPBE": [7.5, 8.5, 9.2], "range": [0.6, 0.5, 0.4], "range_without_RPBE": [0.6, 0.5, 0.4]}}, "backward": {"rev-vdW-DF2_zero_point_change_to_the_top_eV": -0.02, "rev-vdW-DF2_prefactor_over_the_top_at_300_°C_per_s": "2.7e+12", "log10_rate_constant_per_s": {"rev-vdW-DF2": [0.1, 2.3, 3.8], "r²SCAN+rVV10": [-0.4, 1.8, 3.4], "optB88-vdW": [0.6, 2.7, 4.1], "RPBE": [-0.9, 1.4, 3.1], "range": [1.5, 1.3, 1.0], "range_without_RPBE": [1.0, 0.9, 0.7]}}}, "in_rev-vdW-DF2": {"apart": {"Al(N(CH3)2)3Br*": "Al to 1 Al; N to 1 Al (×3)", "Al(N(CH3)2)2Br*": "Al to 4 Al and 1 Ti; N to 1 Al (×2)", "N(CH3)2*": "N to 2 Al"}, "along_the_path": {"before": {"eV_against_the_top_on_the_structures_mesh": -0.59, "parting_Al1–N16_Å": 2.01, "bonded": "Al to 1 Al; N to 1 Al (×3)"}, "top": {"eV_against_the_top_on_the_structures_mesh": 0.0, "parting_Al1–N16_Å": 2.9, "bonded": "Al to 2 Al; N to 1 Al (×3)"}, "after": {"eV_against_the_top_on_the_structures_mesh": -0.17, "parting_Al1–N16_Å": 3.88, "bonded": "Al to 2 Al and 1 Ti; N to 1 Al (×3)"}}, "at_the_top": {"bonds_to_the_slab_Å": {"Al1–Al(s)": [2.86, 2.94], "N7–Al(s)": [2.0], "N16–Al(s)": [1.88], "N25–Al(s)": [2.0]}, "own_bonds_Å": {"Al1–Br2": 2.38, "Al1–N7": 2.0, "C3–N7": 1.49, "N7–C8": 1.48, "C12–N16": 1.46, "N16–C17": 1.46, "Al1–N25": 1.97, "C21–N25": 1.48, "N25–C26": 1.48}, "bader_charge_e": -1.6, "bader_charges_e": {"Al1": 1.78, "Br2": -0.76, "C3": 0.29, "N7": -1.51, "C8": 0.28, "C12": 0.33, "N16": -1.36, "C17": 0.32, "C21": 0.28, "N25": -1.52, "C26": 0.29}, "work_function_eV": {"clean": 4.27, "with_it": 4.25}, "largest_move_of_a_slab_atom_Å": 0.34, "wavenumbers_cm-1": "71i 48 57 65 85 101 107 138 157 159 164 191 196 209 216 231 240 245 251 262 289 294 300 306 321 349 368 384 462 485 504 514 527 876 889 914 1005 1017 1025 1060 1067 1072 1081 1094 1098 1115 1129 1134 1194 1202 1204 1374 1374 1378 1389 1400 1401 1406 1407 1409 1422 1424 1425 1429 1435 1444 1445 1455 1465 2828 2851 2856 2858 2891 2908 2912 2918 2949 2949 2957 2963 2966 2970 2991 3019 3031 3051", "structure_Å": "Al1 0.00 0.00 2.17; Br2 0.26 0.50 4.48; C3 -2.83 -0.81 2.97; H4 -2.80 -1.82 2.56; H5 -3.88 -0.48 2.94; H6 -2.49 -0.82 4.02; N7 -2.00 0.12 2.15; C8 -2.37 1.49 2.58; H9 -1.79 2.24 2.04; H10 -2.21 1.61 3.67; H11 -3.44 1.68 2.37; C12 3.62 0.92 2.98; H13 3.30 0.73 4.02; H14 4.47 1.63 3.01; H15 4.00 -0.02 2.56; N16 2.51 1.46 2.19; C17 2.14 2.75 2.75; H18 1.97 2.67 3.84; H19 2.92 3.52 2.57; H20 1.20 3.13 2.30; C21 1.88 -2.05 2.64; H22 2.55 -1.41 2.04; H23 1.97 -1.78 3.70; H24 2.22 -3.09 2.52; N25 0.48 -1.91 2.18; C26 -0.33 -2.88 2.95; H27 0.17 -3.87 2.91; H28 -1.32 -3.00 2.50; H29 -0.43 -2.57 4.00; Al(s) -2.17 -0.26 0.20; Al(s) 0.23 -2.05 0.19; Al(s) 2.46 1.21 0.33"}}, "notes": ["Whatever has over nine atoms other than H is in a wider cell than the rest. Each energy is taken against its own cell's clean slab."], "run_times": ["a search for a fragment's poses with the learned potential PET-MAD (141 atoms): 1,278 s on 16 vCPUs (AMD EPYC).", "a search for a step's saddles with the learned potential PET-MAD (141 atoms): 1,308 s on 16 vCPUs (AMD EPYC).", "rev-vdW-DF2 search for a saddle and its ends in our DFT code, with the learned potential PET-MAD choosing the steps (141 atoms): 1,786 s on 16 vCPUs (Intel Xeon).", "rev-vdW-DF2 relaxation of a slab in our DFT code (112 atoms): 58 s on 16 vCPUs (AMD EPYC).", "rev-vdW-DF2 single point on a slab in our DFT code, with a search for lower electronic states, 3 runs (112 to 141 atoms): 32 to 739 s each on 16 vCPUs (AMD EPYC, Intel Xeon).", "r²SCAN+rVV10 single point on a slab in our DFT code, with a search for lower electronic states, 2 runs (112 to 141 atoms): 96 to 876 s each on 16 vCPUs (AMD EPYC, Intel Xeon).", "optB88-vdW single point on a slab in our DFT code, with a search for lower electronic states, 2 runs (112 to 141 atoms): 53 to 55 s each on 16 vCPUs (AMD EPYC).", "RPBE single point on a slab in our DFT code, with a search for lower electronic states, 2 runs (112 to 141 atoms): 35 to 76 s each on 16 vCPUs (AMD EPYC, Intel Xeon).", "searches for saddles and their ends with a learned potential, and not DFT (141 atoms): 23 s on one shared H100.", "rev-vdW-DF2 force constants of an adsorbate by finite differences in our DFT code, 5 runs (141 atoms): 1,023 to 3,503 s each on 16 vCPUs (AMD EPYC, Intel Xeon)."]}